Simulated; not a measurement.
{"formula": "Na3SbO3", "space_group": "I-43m", "property": "point defect", "of": {"defect": "Na vacancy"}, "method": {"name": "r²SCAN supercell at one k-point, searched from several starting structures in PBEsol, corrected for its size, and set against HSE06's band edges", "program": "VASP 6.6.1, with our DFT code for the band edges and the permittivity, and pydefect 0.10.1 for the correction", "known_error": "This sort of defect wasn't checked systematically, but donors' levels deeper than 0.1 eV were 0.4 eV from measured ones on average, and anion vacancies' 0.6 eV, and localised holes were up to 0.8 eV too deep; formation energies were 0.5 eV off for Schottky and Frenkel pairs, nearly all in halides, and a like calculation of neutral oxygen vacancies was 0.8 eV off."}, "notes": ["The remaining notes are on the crystal's structure and ground state.", "The gap in r²SCAN is typically 20 to 30% too narrow, by our tests."], "caution": "Some of these results are doubtful; see the notes after them.", "structure": {"cell": {"a": 9.465}, "sites": [["Na", "24g", 0.1216, 0.1216, 0.3972], ["Sb", "8c", 0.3547, 0.3547, 0.3547], ["O", "24g", 0.1304, 0.1304, 0.6486]], "relaxed_in": "r²SCAN", "starting_structure": "a calculated one from the Materials Project"}, "values": {"host_band_gap_eV": 4.08, "stable_charges": [0, -1], "further_charges_may_be_stable": true, "transition_levels": [{"charges": "0/-1", "above_valence_band_eV": 1.24, "below_conduction_band_eV": 2.84, "kind": "hole localised at the defect"}], "formation_energy_with_fermi_level_at_valence_band_top_eV": {"0": 1.9, "-1": 3.14}, "formation_energy_with_fermi_level_in_mid_gap_eV": 1.1, "growth_for_these_energies": {"favours_the_defect": "most", "chemical_potentials_from_elements_at_0_K_eV": {"Na": -1.25}, "in_equilibrium_with": ["elemental Sb", "solid Na₃SbO₄ from the Materials Project"]}, "opposite_growth": {"chemical_potentials_from_elements_at_0_K_eV": {"Na": -0.43}, "in_equilibrium_with": ["solid Na₃Sb from the Materials Project", "solid Na₂O from the Materials Project"], "adds_to_formation_energy_eV": 0.81}, "unpaired_electrons": {"0": 1, "-1": 0}}, "ground_state": {"method": "r²SCAN", "program": "our DFT code", "energy_above_hull_meV_per_atom": 0, "magnetic_order": "none"}, "notes_on_the_results": {"notes": ["Charges from +3 to −1 were calculated, in a supercell of 56 atoms whose images lie 9.5 Å apart. There, at one mean-value k-point, away from Γ, VASP relaxed 14 defect structures with PBEsol, and then, with r²SCAN, the best at each charge that the defect held. A relaxation stops, often at its first step in the second functional, once it is predicted to gain under 4 meV more in the first or 8 meV in the second, and that gain is counted. One that runs out of steps may have up to 50 meV left. The size correction (after Kumagai and Oba) uses a static permittivity of 6.5.", "Aligned by the mean electrostatic potential, HSE06's valence-band top lies 0.44 eV below r²SCAN's, and its conduction-band bottom 0.24 eV above r²SCAN's, whose gap is 3.40 eV with the supercell's settings. These values leave out spin–orbit coupling, which narrows the ground state's gap by 0.05 eV. Unless it is said below, a deep level stays put while those edges move, so its depth changes by that edge's shift.", "At the level (0/−1) the hole is localised on and around one Sb (one with 3 O neighbours). Its energy is taken from the orbital that it empties, in the distorted cell with that orbital filled, since r²SCAN would spread it out, and moves with the valence-band top from r²SCAN to HSE06. In our tests holes that spread this far over their neighbours came out 0.2 to 0.3 eV too deep in a cell of the usual size. It isn't known whether the defect can turn positive, since no starting structure put a second hole into the first one's distortion.", "At a charge of −1, its 5 nearest O (at first 2.38 to 2.43 Å away) move about 0.15 Å outwards. At a charge of 0 the defect has the localised hole. 26% of its orbital is on one Sb, with 58% in all on three O nearby. The Sb's 3 bonds to O, of 1.95 to 1.98 Å, shorten by 0.05 Å.", "The following capture's numbers are only for information, and aren't settled, since the carrier is loosely trapped, and in GaN such a one's emission came out 0.8 eV too low. At a charge of 0 the defect can capture an electron from the conduction-band bottom, which frees 2.84 eV. The atoms then move, by 2.2 amu^½ Å in mass-weighted distance, and give 0.57 eV to phonons, so the emission peaks at 2.27 eV. Of that relaxation, 0.24 eV is the correction for the cell's size, mostly for the ions' polarisation beyond it. The motion and its forces are only those within the cell. By the forces that set off that motion, the phonons' mean energy is 56 meV, and so the Huang–Rhys factor is 10. That makes the band 0.42 eV wide at half its height in the cold, and 0.47 eV at 300 K. The two states' parabolas cross 2.2 eV up, which is the classical barrier to capture without light. Any error in HSE06's gap passes into these energies.", "By this method a hole also traps itself in the perfect crystal, by 0.45 eV, so no more than the rest of its depth binds it to the defect.", "O₂ is taken as no richer than at 1000 K and 1 bar, and all else is at 0 K. With the Fermi level less than 0.94 eV below the conduction-band bottom its energy is below zero, so it would form until it had pushed the Fermi level back.", "HSE06 often makes so wide a gap too narrow, by a few tenths of an eV or, in the widest, by over 2 eV, so levels may lie further from one edge or both than is given, and one just inside the true gap may be missed. The edges' error also passes into the formation energies of charged states, and of those with a shallow or localised carrier."]}, "run_times": {"this_property": ["Our DFT code, HSE06 single point with band energies (28 atoms, 3×3×3 k-mesh, bands at 2 k-points): 69 s on 16 vCPUs (AMD EPYC).", "Our DFT code, r²SCAN single point with band energies (28 atoms, 4×4×4 k-mesh, bands at 4 k-points): 17 s on 4 vCPUs (AMD EPYC).", "Our DFT code, r²SCAN DFPT Γ-point phonons, permittivity and Born charges with their ground state (28 atoms, 3×3×3 k-mesh, further k-points of its own for the field's response): 50 s on 16 vCPUs (AMD EPYC).", "pydefect, finite-size charge corrections, 23 runs: 2 to 4 s each on 4 vCPUs, summing to 63 s.", "Its runs, timed or not, include those on the perfect crystal, and any on an element, but not those behind its hull of competing phases."]}}